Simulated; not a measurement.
{"formula": "BiScTe3", "space_group": "R3m", "property": "point defect", "of": {"defect": "Sc on Bi's site"}, "method": {"name": "DD-RSH-CAM supercell at one k-point, with the atoms held where r²SCAN+rVV10 left them after a search in PBEsol, and corrected for its size", "program": "VASP 6.6.1, with our DFT code for the band gap and the permittivities, and pydefect 0.10.1 for the correction", "known_error": "This sort of defect wasn't checked systematically, but donors' levels deeper than 0.1 eV were 0.4 eV from measured ones on average, and anion vacancies' 0.2 eV."}, "notes": ["Charges from +2 to −2 were calculated, in a supercell of 50 atoms whose images lie 11.2 Å apart. There, at one mean-value k-point, away from Γ, VASP relaxed 15 defect structures with PBEsol, and then, with r²SCAN+rVV10, the best at each charge that the defect held. A relaxation stops, often at its first step in the second functional, once it is predicted to gain under 4 meV more in the first or 8 meV in the second, and that gain is counted. One that runs out of steps may have up to 50 meV left. The size correction (after Kumagai and Oba) uses a static permittivity of 17 to 43 by axis.", "Where Sc has a partly filled d or f shell, its levels are less sure, since its structures and spins come from semilocal functionals, and a hybrid too can misplace such a shell.", "An electron that might trap itself beside it wasn't sought. Only the nearest neighbours are listed, so longer bonds may be left out.", "The remaining notes are on the crystal's structure and ground state.", "Without spin–orbit coupling, the gap in r²SCAN+rVV10 of a compound of Pb, Bi or Po can be far wider than the real one, as it is in PbTe and Bi₂Te₃.", "With spin–orbit coupling a gap in r²SCAN+rVV10 is usually too narrow, so it needn't be nearer the real one than the gap without."], "structure": {"cell": {"a": 4.248, "c": 30.965}, "sites": [["Bi", "3a", 0, 0, 0], ["Sc", "3a", 0, 0, 0.2038], ["Te", "3a", 0, 0, 0.3895], ["Te", "3a", 0, 0, 0.5946], ["Te", "3a", 0, 0, 0.8221]], "relaxed_in": "r²SCAN+rVV10", "starting_structure": "a calculated one, made by putting other elements into a structure from the Materials Project or the Crystallography Open Database and relaxing it with the learned potential PET-OMat"}, "values": {"host_band_gap_eV": 1.24, "stable_charges": [0], "transition_levels": []}, "ground_state": {"method": "r²SCAN+rVV10", "program": "our DFT code", "energy_above_hull_meV_per_atom": 23, "magnetic_order": "none"}, "notes_on_the_results": {"notes": ["VASP then ran DD-RSH-CAM on one of the defect's structures and on the perfect cell, with the atoms held. Those are the states that were stable in r²SCAN or might become so, with any other spin that lay lowest in PBEsol but that neither of the two could hold, and the hybrid hasn't tested any other charge. The valence-band top is the perfect cell's highest level, moved by r²SCAN's step from its k-point to the true top, and the gap of 1.2 eV is DD-RSH-CAM's by our DFT code. Spin–orbit coupling is left out, and may narrow that gap by up to about 1 eV. DD-RSH-CAM's share of exact exchange falls from 100% at short range to 7% at long range, which is the inverse of the crystal's electronic permittivity, and is half way between at 0.4 Å.", "The defect is neutral at every Fermi level, with no level found in the gap. No positive state was found to be stable in the gap. No negative state was found to be stable in the gap.", "Counting from the valence-band top, the study from r²SCAN+rVV10's energies, in HSE06's gap of 1.3 eV, has no level in the gap.", "At a charge of 0, it has 6 Te at 2.97 to 3.00 Å, where Bi had 6 Te at 3.01 to 3.32 Å, and lies 0.4 Å off the site."]}, "run_times": {"this_property": ["Our DFT code, r²SCAN DFPT permittivity and Born charges with their ground state (5 atoms, 169 k-points, further k-points of its own for the field's response): 39 s on 16 vCPUs (AMD EPYC).", "Our DFT code, RPA@r²SCAN dielectric matrix at one q-point with its ground state (5 atoms, 4 k-points, 673 empty bands, 150 eV screening cutoff): 11 s on 16 vCPUs (AMD EPYC).", "Our DFT code, DD-RSH-CAM single point (5 atoms, 100 k-points): 50 s on 16 vCPUs (AMD EPYC).", "Our DFT code, DD-RSH-CAM's screened stand-in single point with band energies (5 atoms, 100 k-points, bands at 3 k-points): 87 s on 16 vCPUs (AMD EPYC).", "Our DFT code, r²SCAN single point, 2 runs (5 atoms): 5 s (64 k-points) and 17 s (338 k-points) on 4 vCPUs (Intel Xeon).", "Our DFT code, r²SCAN single point with band energies, 5 runs (5 atoms): from 4 s (121 k-points, bands at 4 k-points) to 8 s (64 k-points, bands at 49 k-points) on 4 vCPUs, summing to 30 s.", "Our DFT code, HSE06 single point with band energies (5 atoms, 100 k-points, bands at 3 k-points): 93 s on 16 vCPUs (AMD EPYC).", "Our DFT code, r²SCAN DFPT Γ-point phonons, permittivity and Born charges with their ground state (5 atoms, 169 k-points, further k-points of its own for the field's response): 38 s on 16 vCPUs (AMD EPYC).", "pydefect, finite-size charge corrections, 12 runs: 2 to 3 s each on 4 vCPUs (AMD EPYC), summing to 32 s.", "Its runs, timed or not, include those on the perfect crystal, and the semilocal search for the defect's structures."]}}